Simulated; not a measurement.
{"formula": "CaSn2O4", "space_group": "Imma", "property": "band gap under pressure", "method": {"name": "r²SCAN, from cells of slightly less and more volume with the shape and atoms relaxed, at 0 K", "program": "dft", "known_error": "In our tests of r²SCAN on nine mostly stiff crystals without moments, the gap's dE/d ln V was on average 1.0 eV from the measured one and its dE/dP 7 meV per GPa, though a soft crystal's error per GPa can be many times that."}, "notes": ["The slopes leave out spin–orbit coupling, which can change them.", "The remaining notes are on the crystal's structure and ground state.", "The gap in r²SCAN is typically 20 to 30% too narrow, by our tests."], "caution": "Some of these results are doubtful; see the notes after them.", "values": {"gap_slope_with_pressure_meV_per_GPa": -108, "gap_slope_with_log_volume_eV": 8.1, "least_direct_gap_slope_with_log_volume_eV": null, "hydrostatic_bulk_modulus_GPa": 74.8}, "structure": {"cell": {"a": 6.241, "b": 7.549, "c": 9.138}, "sites": [["Ca", "4a", 0, 0, 0], ["Sn", "4c", 0.25, 0.25, 0.25], ["Sn", "4e", 0, 0.25, 0.6297], ["O", "8h", 0, 0.0687, 0.2475], ["O", "8i", 0.2452, 0.25, 0.0195]], "relaxed_in": "r²SCAN", "starting_structure": "a calculated one from the Alexandria database"}, "ground_state": {"method": "r²SCAN", "program": "dft", "energy_above_hull_meV_per_atom": 119, "band_gap_eV": 1.84, "band_gap_with_spin_orbit_eV": 1.83, "magnetic_order": "none"}, "notes_on_the_results": {"notes": ["With 2% less and more volume (steps of 0.02 in ln V), and the shape and atoms relaxed, the pressure changes by +1.59 and −1.40 GPa, which is a bulk modulus of 74.8 GPa. Each 1% of volume changes a by 0.19%, b by 0.34% and c by 0.47%.", "The r²SCAN gap changes by −163 meV when squeezed and by +161 meV when stretched, so dE/d ln V is 8.10 eV and dE/dP is −108.3 meV per GPa.", "The least direct gap changes by −74 meV when squeezed and by +55 meV when stretched. Those make no single slope. The squeezed side alone gives a dE/d ln V of 3.72 eV and the stretched side 2.75, and neither counts as a result.", "The remaining notes are on the crystal's structure and ground state.", "Learned potentials relaxed some other structures of this formula and put them higher, and DFT didn't calculate them, so one may still be lower."]}, "run_times": {"this_property": ["r²SCAN relaxation in a fixed cell, 6 runs (14 atoms, 192 k-points): from 7 s (1 step) to 12 s (3 steps) on 16 vCPUs (AMD EPYC), summing to 61 s.", "r²SCAN single point with band energies, 3 runs (14 atoms, 45 k-points, bands at 39 k-points): 13 to 14 s each on 4 vCPUs (AMD EPYC), summing to 41 s.", "Together these used 19 vCPU-minutes."]}}